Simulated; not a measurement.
{"formula": "YZnPO", "space_group": "R-3m", "property": "point defect", "of": {"defect": "Zn vacancy"}, "method": {"name": "r²SCAN supercell at one k-point, searched from several starting structures in PBEsol, corrected for its size, and set against HSE06's band edges", "program": "VASP 6.6.1, with our DFT code for the band edges and the permittivity, and pydefect 0.10.1 for the correction", "known_error": "This sort of defect wasn't checked systematically, but donors' levels deeper than 0.1 eV were 0.4 eV from measured ones on average, and anion vacancies' 0.6 eV; formation energies were 0.5 eV off for Schottky and Frenkel pairs, nearly all in halides, and a like calculation of neutral oxygen vacancies was 0.8 eV off."}, "notes": ["Charges from +2 to −2 were calculated, in a supercell of 56 atoms whose images lie 10.3 Å apart. There, at one mean-value k-point, away from Γ, VASP relaxed 21 defect structures with PBEsol, and then, with r²SCAN, the best at each charge that the defect held. A relaxation stops, often at its first step in the second functional, once it is predicted to gain under 4 meV more in the first or 8 meV in the second, and that gain is counted. One that runs out of steps may have up to 50 meV left. The size correction (after Kumagai and Oba) uses a static permittivity of 16 to 21 by axis.", "At a charge of 0 or above, the vacancy's holes can bond the anions around it in many ways. So further starting structures brought those anions together, or moved one towards the empty site. The most promising new structures, if any, were also relaxed in r²SCAN, and count where it finds them clearly lower. A still lower one isn't ruled out.", "The remaining notes are on the crystal's structure and ground state.", "The gap in r²SCAN is typically 20 to 30% too narrow, by our tests."], "caution": "Some of these results are doubtful; see the notes after them.", "values": {"host_band_gap_eV": 2.04, "stable_charges": [0, -1, -2], "transition_levels": [{"charges": "0/-1", "above_valence_band_eV": 0.02, "below_conduction_band_eV": 2.02, "kind": "shallow acceptor"}, {"charges": "-1/-2", "above_valence_band_eV": 0.09, "below_conduction_band_eV": 1.95, "kind": "shallow acceptor"}], "formation_energy_with_fermi_level_at_valence_band_top_eV": {"0": 2.14, "-1": 2.16, "-2": 2.25}, "formation_energy_with_fermi_level_in_mid_gap_eV": 0.21, "growth_for_these_energies": {"favours_the_defect": "most", "chemical_potentials_from_elements_at_0_K_eV": {"Zn": -0.49}, "in_equilibrium_with": ["solid Y₂O₃ from the Materials Project", "solid YP from the Materials Project", "solid ZnP₂ from the Materials Project"]}, "opposite_growth": {"chemical_potentials_from_elements_at_0_K_eV": {"Zn": 0.0}, "in_equilibrium_with": ["elemental Zn"], "adds_to_formation_energy_eV": 0.49}}, "structure": {"cell": {"a": 3.875, "c": 30.299}, "sites": [["Y", "6c", 0, 0, 0.1203], ["Zn", "6c", 0, 0, 0.3037], ["P", "6c", 0, 0, 0.3877], ["O", "6c", 0, 0, 0.1945]], "relaxed_in": "r²SCAN", "starting_structure": "a calculated one from the Materials Project"}, "ground_state": {"method": "r²SCAN", "program": "our DFT code", "energy_above_hull_meV_per_atom": 0, "magnetic_order": "none"}, "notes_on_the_results": {"notes": ["Aligned by the mean electrostatic potential, HSE06's valence-band top lies 0.29 eV below r²SCAN's, and its conduction-band bottom 0.18 eV above r²SCAN's, whose gap is 1.57 eV with the supercell's settings. Unless it is said below, a deep level stays put while those edges move, so its depth changes by that edge's shift.", "The level (0/−1) is shallow: no deeper state of its hole was found by a search that began in PBEsol, and a hydrogen-like model with a calculated band mass of 0.53 free-electron masses binds it by roughly 0.023 eV. The level (−1/−2) is shallow: no deeper state of its hole was found by a search that began in PBEsol, and a hydrogen-like model with a calculated band mass of 0.53 free-electron masses binds it by roughly 0.094 eV.", "At a charge of −2, its 4 nearest P (at first 2.36 to 2.54 Å away) move by under 0.05 Å on average, and its 3 nearest Zn (at first 2.87 Å away) move about 0.2 Å inwards.", "At a charge of 0 it or the atoms near it can rearrange, but the best such structure that was found misses being stable by 0.39 eV where it comes nearest: its 4 nearest P (at first 2.36 to 2.54 Å away) move by up to 0.1 Å outwards and 0.8 Å inwards, and its 3 nearest Zn (at first 2.87 Å away) move by up to 0.4 Å outwards and 0.2 Å inwards, and two P have formed a bond of 2.32 Å.", "With the Fermi level at the valence-band top, the formation energy is 2.80 eV at a charge of +2 and 3.48 eV at +1. By these runs those charges are never stable, and in a larger cell the defect may not keep them.", "O₂ is taken as no richer than at 1000 K and 1 bar, and all else is at 0 K. With the Fermi level less than 0.92 eV below the conduction-band bottom its energy is below zero, so it would form until it had pushed the Fermi level back.", "The remaining notes are on the crystal's structure and ground state.", "Learned potentials relaxed some other structures of this formula and put them higher, and DFT didn't calculate them, so one may still be lower."]}, "run_times": {"this_property": ["Our DFT code, r²SCAN single point (8 atoms, 100 k-points): 6 s on 4 vCPUs (AMD EPYC).", "Our DFT code, HSE06 single point with band energies (8 atoms, 100 k-points, bands at 2 k-points): 32 s on 16 vCPUs (AMD EPYC).", "Our DFT code, r²SCAN single point with band energies (8 atoms, 169 k-points, bands at 4 k-points): 7 s on 4 vCPUs (AMD EPYC).", "Our DFT code, r²SCAN DFPT Γ-point phonons, permittivity and Born charges with their ground state (8 atoms, 121 k-points, further k-points of its own for the field's response): 25 s on 16 vCPUs (AMD EPYC).", "pydefect, finite-size charge corrections, 18 runs: 2 to 3 s each on 4 vCPUs (AMD EPYC), summing to 47 s.", "Its runs, timed or not, include those on the perfect crystal, and any on an element, but not those behind its hull of competing phases."]}}